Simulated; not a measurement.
{"formula": "Ti2IrTe6", "space_group": "C2/m", "property": "relaxed structure and formation energy", "method": {"name": "r²SCAN+rVV10", "program": "dft", "known_error": "On layered crystals in our tests, it missed measured formation enthalpies by 0.08 eV per atom and volumes by 1.9% on average. Its competing phases and elements may have used any of our builds. Put on one zero, their energies agreed within 0.13 meV per atom in nine of ten, but about one magnetic run in fifty ended in another state."}, "notes": ["A learned potential took the relaxation's first steps, and DFT finished it. No distortion of lower symmetry was looked for, except any that an order of spins or orbitals brings, so the crystal may be unstable against one.", "The values with spin–orbit coupling rest on a further run, with no atom moved. All the others leave it out.", "The hull is built from a list of measured and predicted phases of these elements, in the same method. Most of those were relaxed by a learned potential and then loosely by DFT, which in a few left the potential's cell as it was.", "In our tests the cohesive energies of 22 transition metals missed by 0.4 eV per atom on average, and a compound carries its elements' errors in proportion.", "The states at the Fermi level are averaged over about 0.1 eV.", "A label such as Te1 counts that element's sites, in the structure's order.", "Our list of phases has no other structure of this formula, so none was compared."], "structure": {"cell": {"a": 17.195, "b": 3.797, "c": 8.069, "beta": 112.13}, "sites": [["Ti", "4i", 0.3446, 0, 0.6905], ["Ir", "2a", 0, 0, 0], ["Te", "4i", 0.1685, 0, 0.0784], ["Te", "4i", 0.1652, 0, 0.5678], ["Te", "4i", 0.4913, 0, 0.229]], "relaxed_in": "r²SCAN+rVV10", "before_relaxation": {"source": "a calculated one from the Alexandria database", "space_group": "C2/m", "cell": {"a": 17.728, "b": 3.801, "c": 8.453, "beta": 115.2}, "sites": [["Ti", "4i", 0.3474, 0, 0.6958], ["Ir", "2a", 0, 0, 0], ["Te", "4i", 0.1683, 0, 0.0864], ["Te", "4i", 0.1675, 0, 0.559], ["Te", "4i", 0.4905, 0, 0.22]]}}, "values": {"formation_energy_eV_per_atom": -0.622, "energy_above_hull_meV_per_atom": 45, "cohesive_energy_eV_per_atom": 4.23, "band_gap_eV": 0.0, "states_at_fermi_level_per_eV_per_atom": 0.26, "unenhanced_sommerfeld_coefficient_mJ_per_K2_per_mol_of_atoms": 0.62, "density_g_per_cm3": 7.17, "volume_Å3_per_atom": 27.11, "magnetic_order": "none", "formation_energy_with_spin_orbit_eV_per_atom": -0.613, "band_gap_with_spin_orbit_eV": 0.0, "states_at_fermi_level_with_spin_orbit_per_eV_per_atom": 0.27, "dimensions_of_bonding": 2, "is_polar": false, "nearest_neighbours_Å": {"Ti–Te": 2.65, "Ir–Te": 2.69}, "neighbours": {"Ti": "6 Te at 2.65 to 2.86 Å [TiTe₆ octahedron, angles 83 to 101°]", "Ir": "6 Te (4 at 2.69 and 2 at 2.72 Å) [IrTe₆ octahedron, angles 80 to 100°]", "Te1": "1 Ir at 2.72 Å and 2 Ti at 2.73 Å", "Te2": "3 Ti (2 at 2.78 and 1 at 2.86 Å)", "Te3": "1 Ti at 2.65 Å and 2 Ir at 2.69 Å"}, "shortest_distances_of_other_pairs_Å": {"Ti–Ir": 3.46, "Ti–Ti": 3.8, "Ir–Ir": 3.8}, "lowest_mixture_of_other_formulas": [{"formula": "TiTe2", "space_group": "P-3m1", "share_of_atoms": 0.667, "formation_energy_eV_per_atom": -0.83, "structure_is_from": "the Materials Project"}, {"formula": "IrTe2", "space_group": "C2/m", "share_of_atoms": 0.333, "formation_energy_eV_per_atom": -0.341, "structure_is_from": "the Materials Project"}], "energy_above_that_mixture_meV_per_atom": 45}, "notes_on_the_results": {"notes": ["Through its 6 Te, Ti shares edges with 4 Ti and 2 Ir. Through its 6 Te, Ir shares edges with 4 Ti and 2 Ir.", "The strongest bonds, judged by their lengths, form layers, and the shortest contact between those is Te–Te at 3.97 Å.", "The formation energy is relative to ω-Ti (lower in r²SCAN+rVV10 than its usual form), fcc Ir and trigonal Te.", "No lower state came from starting with parallel spins."]}, "run_times": {"relaxation_and_ground_state": ["The learned potential PET-MAD, first guess at the structure, which DFT may not use (9 atoms): 14 s on 4 vCPUs (AMD EPYC).", "r²SCAN+rVV10 single point, 2 runs (9 atoms): 13 s (135 k-points, light settings) and 19 s (48 k-points, spin-polarised) on 4 vCPUs (AMD EPYC).", "r²SCAN+rVV10 single point, 2 runs (9 atoms, 135 k-points, spin-polarised, light settings): 8 to 9 s each on 16 vCPUs (AMD EPYC).", "r²SCAN+rVV10 relaxation, 2 runs (9 atoms): 19 s (405 k-points, 4 steps) and 24 s (160 k-points, 9 steps) on 16 vCPUs (AMD EPYC).", "r²SCAN+rVV10 single point with band energies (9 atoms, 192 k-points, bands at 239 k-points): 24 s on 16 vCPUs (AMD EPYC).", "r²SCAN+rVV10 single point with density of states (9 atoms, 80 k-points, 640-point k-mesh for the density of states): 13 s on 16 vCPUs (AMD EPYC).", "r²SCAN+rVV10+SOC single point with density of states (9 atoms, 80 k-points, 640-point k-mesh for the density of states): 36 s on 16 vCPUs (AMD EPYC).", "Together these used 39 vCPU-minutes."]}}